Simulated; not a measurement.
{"formula": "Fe2BP3O12", "space_group": "P6_3/m", "property": "the gap in a hybrid made for molecules, with unscreened exchange at long range", "method": {"name": "a long-range corrected hybrid, starting from the crystal as relaxed in r²SCAN+U (U = 2.5 eV on Fe)", "program": "dft", "settings": {"hybrid": "CAM-B3LYP"}, "run_in": "CAM-B3LYP", "as_run": ["The DFT code calculated the crystal as relaxed in r²SCAN+U, with no atom moved and in its magnetic order, in CAM-B3LYP, which has 19% exact exchange at short range and 65% at long range, with parameters fitted to molecules."], "in_general": "CAM-B3LYP (Yanai et al., 2004) and LC-ωPBE (Vydrov and Scuseria, 2006) lack a crystal's screening. Spin–orbit coupling and zero-point motion are left out. Allowing for those, in our tests CAM-B3LYP's gaps were 1 to 3 eV too wide in semiconductors and main-group oxides, and LC-ωPBE's 4 to 5, reaching 5 and 7 with partly filled d shells. CAM-B3LYP was within about 1 eV in alkali halides and alkaline-earth fluorides. The DFT code gives the levels and the moments. Our own scripts find the band edges, taking levels between the k-mesh's points from a like hybrid of shorter range."}, "notes": ["The DFT code calculated the crystal as relaxed in r²SCAN+U, with no atom moved and in its magnetic order, in CAM-B3LYP, which has 19% exact exchange at short range and 65% at long range, with parameters fitted to molecules."], "values": {"band_gap_by_CAM-B3LYP_in_eV": 7.3}, "structure": {"cell": {"a": 8.037, "c": 7.44}, "sites": [["Fe", "4f", "1/3", "2/3", 0.0485], ["B", "2a", 0, 0, 0.25], ["P", "6h", 0.3601, 0.0452, 0.25], ["O", "6h", 0.0577, 0.1903, 0.25], ["O", "6h", 0.1251, 0.5219, 0.25], ["O", "12i", 0.1629, 0.7298, 0.5798]], "relaxed_in": "r²SCAN+U (U = 2.5 eV on Fe)", "starting_structure": "a measured one from the Crystallography Open Database"}, "notes_on_the_results": {"notes": ["Band gap (CAM-B3LYP): 7.30 eV, indirect, from L to Γ. The least direct gap is 7.35 eV, at A. r²SCAN+U's own gap is 2.99 eV, and its least direct gap is 3.01 eV.", "Moments in CAM-B3LYP: Fe 4.06 (4.02 before) μB, with a net moment of 0.00 μB per formula unit."]}, "run_times": {"this_calculation": ["CAM-B3LYP single point (36 atoms, 3×3×3 k-mesh, spin-polarised): 6.3 min on 16 vCPUs (Intel Xeon).", "The DFT code, double-range-separated hybrid single point with band energies (36 atoms, 3×3×3 k-mesh, bands at 4 k-points, spin-polarised): 6.0 min on 16 vCPUs (AMD EPYC).", "Together these used 3.3 vCPU-hours."]}}